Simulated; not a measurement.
{"formula": "Ca6Al2O", "space_group": "C2/m", "property": "magnetic ground state among collinear orders", "method": {"name": "r²SCAN", "program": "dft", "known_error": "On metals with no moment on V to Ni or in an f shell in our tests, it told rightly whether a magnet has a net moment or is an antiferromagnet in 4 of 7, gave moments to 7 of 18 that have no magnetic order, and made weak magnets' moments several times too large. Its competing phases and elements may have used any of our builds. Put on one zero, their energies agreed within 0.13 meV per atom in nine of ten, but about one magnetic run in fifty ended in another state."}, "notes": ["The moments are spins alone, and a site's is that within a sphere whose radius is about 0.4 of its atom's shortest bond.", "A label such as Ca1 counts that element's sites, in the structure's order."], "caution": "Some of these results are doubtful; see the notes after them.", "structure": {"cell": {"a": 11.806, "b": 7.141, "c": 7.235, "beta": 127.85}, "sites": [["Ca", "4i", 0.2469, 0, 0.2984], ["Ca", "8j", 0.029, 0.2384, 0.793], ["Al", "4i", 0.2489, 0, 0.7449], ["O", "2a", 0, 0, 0]], "relaxed_in": "r²SCAN", "starting_structure": "a calculated one from the Alexandria database"}, "values": {"magnetic_order": "antiferromagnetic", "kind_of_order_is_decided_in_this_method": true, "net_moment_μB_per_formula_unit": 0.0, "site_moments_μB": {"Ca1": [0.01, -0.01], "Ca2": [0.02, -0.02], "Al": [0.08, -0.08]}, "list_of_orders": [{"order": "the ground state's order (spins opposed in none of the Al–Al pairs at 4.69 Å, all at 4.71 Å and all at 5.03 Å)", "energy_meV_per_magnetic_atom": -9.8}, {"order": "spins opposed in all of the Al–Al pairs at 4.69 Å, none at 4.71 Å and half at 5.03 Å", "energy_meV_per_magnetic_atom": -6.3}, {"order": "spins opposed in none of the Al–Al pairs at 4.69 Å, all at 4.71 Å and none at 5.03 Å", "energy_meV_per_magnetic_atom": -2.8}, {"order": "parallel spins", "energy_meV_per_magnetic_atom": 0}]}, "ground_state": {"method": "r²SCAN", "program": "dft", "energy_above_hull_meV_per_atom": 51}, "notes_on_the_results": {"notes": ["By their coarse meshes of k-points, the list's energies can be several meV off.", "Spins are parallel out to 4.64 Å, and opposed in all of the Al–Al pairs at 4.68 Å and in all at 5.04 Å. Each spin is spread over several atoms or lies between them. The spin density's absolute value adds up to 1.40 μB per formula unit, and the moments within atomic spheres, without their signs, to 0.28. The state that counts as parallel spins has a net moment of 1.02 μB per formula unit. DFT often gives a metal weak moments that the real one lacks, so this one's may not be real.", "This is the lowest state found from 12 collinear starts. The list's distances and energies, per Al, are from rougher runs with fewer k-points, on the structure relaxed from parallel spins. With the two compared states relaxed and with the full k-points, this state lies 8.0 meV per Al below parallel spins. Most of the moment lies outside the spheres of the atoms that count as magnetic, so these energies aren't couplings between those atoms' spins. The list leaves out the starts that lost their opposed spins, or that were compared only on other k-points, and some higher states. On the structure relaxed from parallel spins, this order lies 6.2 meV per Al below them with the full k-points, and 6.6 below them with a finer mesh."]}}